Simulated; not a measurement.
{"formula": "GaTe", "space_group": "C2/m", "property": "relaxed structure and formation energy", "method": {"name": "r²SCAN+rVV10", "program": "dft", "known_error": "On layered crystals in our tests, it missed measured formation enthalpies by 0.08 eV per atom and volumes by 1.9% on average. Its competing phases and elements may have used one too. Put on one zero, their energies agreed within 0.13 meV per atom in nine of ten, but about one magnetic run in fifty ended in another state."}, "notes": ["The values with spin–orbit coupling rest on a further run, with no atom moved. All the others leave it out.", "The hull is built from a list of measured and predicted phases of these elements, in the same method. Most of those were relaxed by a learned potential and then loosely by DFT, which in a few left the potential's cell as it was.", "A label such as Ga1 counts that element's sites, in the structure's order.", "The formation energy is relative to α-Ga and trigonal Te.", "The gap in r²SCAN+rVV10 is typically 20 to 30% too narrow, by our tests."], "values": {"formation_energy_eV_per_atom": -0.416, "energy_above_hull_meV_per_atom": 0, "cohesive_energy_eV_per_atom": 3.18, "band_gap_eV": 1.31, "gap_is_direct": false, "least_direct_gap_eV": 1.33, "density_g_per_cm3": 5.38, "volume_Å3_per_atom": 30.45, "magnetic_order": "none", "formation_energy_with_spin_orbit_eV_per_atom": -0.409, "band_gap_with_spin_orbit_eV": 1.26, "least_direct_gap_with_spin_orbit_eV": 1.28, "dimensions_of_bonding": 2, "is_polar": false, "nearest_neighbours_Å": {"Ga–Ga": 2.42, "Ga–Te": 2.64}, "neighbours": {"Ga1": "1 Ga at 2.43 Å and 3 Te (2 at 2.68 and 1 at 2.69 Å) [GaTe₃, with angles of 99 and 111°]", "Ga2": "1 Ga at 2.42 Å and 3 Te at 2.66 Å [GaTe₃, with angles of 100 and 106°]", "Ga3": "1 Ga at 2.42 Å and 3 Te (1 at 2.64 and 2 at 2.67 Å) [GaTe₃, with angles of 100 and 106°]", "Te1": "3 Ga (2 at 2.67 and 1 at 2.69 Å)", "Te2": "3 Ga (1 at 2.64 and 2 at 2.66 Å)", "Te3": "3 Ga (1 at 2.66 and 2 at 2.68 Å)"}, "lowest_mixture_of_other_formulas": [{"formula": "Ga7Te10", "space_group": "R32", "share_of_atoms": 0.85, "formation_energy_eV_per_atom": -0.388, "structure_is_from": "the Materials Project"}, {"formula": "Ga", "share_of_atoms": 0.15}], "energy_above_that_mixture_meV_per_atom": -87}, "measured": ["Measured at an unlisted temperature: a = 17.404 Å, b = 4.077 Å, c = 10.458 Å and β = 104.44° (Julien-Pouzol et al., Acta Crystallographica B 35, 2848, 1979; COD 2107252). The relaxed volume is 1.7% larger. In the measured cell, the relaxed fractional coordinates put every atom within 0.06 Å of its measured place.", "The measured band gap is about 1.79 eV, extrapolated from 10 K, by photoreflectance, on a single crystal, taken here to be of the form with space group C2/m (Sta. Maria et al., ACS Applied Materials & Interfaces, 2025).", "Another published value of the band gap is about 1.64 eV, at room temperature, by optical absorption, on a single crystal, taken here to be of the form with space group C2/m (Vu, thesis, 2021).", "The measured binding energy of the exciton is about 0.018 eV, extrapolated from 10 K, by photoreflectance, on a single crystal (Sta. Maria et al., ACS Applied Materials & Interfaces, 2025).", "The measured hardness is 0.36 GPa, a Vickers hardness, by microindentation, on a single crystal (Borisenko et al., Journal of Crystal Growth, 2020).", "The measured melting point is 1097 K (quoted by Seko et al., arXiv:1310.1546, 2013).", "The measured heat capacity is 24.48 J/(K·mol of atoms), at 298.15 K, by adiabatic calorimetry (Tyurin et al., Inorganic Materials, 2006).", "The measured standard entropy is 40.65 J/(K·mol of atoms), at 298.15 K, by adiabatic calorimetry (Tyurin et al., Inorganic Materials, 2006).", "The measured highest Raman-active phonon that isn't an LO mode is 284 cm⁻¹, at room temperature, by Raman spectroscopy, on a single crystal (Hoang et al., Scientific Reports, 2021).", "A measured gap includes the effects of vibrations and of spin–orbit coupling, which usually narrow it, and an optical one is lower again by the exciton's binding. Where the gap is indirect, a value that isn't said to be direct or indirect may be the lowest direct gap.", "Measured: band gap 1.8 eV (layered, 0 K).", "Measured: band gap 1.66 eV (298 K).", "Measured: band gap 1.66 eV (layered, 300 K).", "Measured: band gap 1.67 eV (optical absorption and photoluminescence).", "Measured: band gap 1.66 eV (monoclinic layered, photoluminescence).", "Measured: density 5.44 g/cm³ (monoclinic).", "Measured: formation enthalpy -78.8 kJ/mol (298 K, calorimetry).", "Measured: volume 29.94 Å³/atom (diffraction)."], "structure": {"cell": {"a": 17.595, "b": 4.084, "c": 10.543, "beta": 105.3}, "sites": [["Ga", "4i", 0.0629, 0, 0.0824], ["Ga", "4i", 0.2604, 0, 0.6986], ["Ga", "4i", 0.3623, 0, 0.583], ["Te", "4i", 0.0409, 0, 0.3253], ["Te", "4i", 0.3395, 0, 0.3249], ["Te", "4i", 0.345, 0, 0.9482]], "relaxed_in": "r²SCAN+rVV10", "before_relaxation": {"source": "a measured one from the Crystallography Open Database", "space_group": "C2/m", "cell": {"a": 17.404, "b": 4.077, "c": 10.458, "beta": 104.44}, "sites": [["Ga", "4i", 0.0632, 0, 0.0827], ["Ga", "4i", 0.2589, 0, 0.6994], ["Ga", "4i", 0.3626, 0, 0.5809], ["Te", "4i", 0.0403, 0, 0.3274], ["Te", "4i", 0.3417, 0, 0.3223], ["Te", "4i", 0.3434, 0, 0.9487]]}}, "notes_on_the_results": {"notes": ["DFT reaches this structure both by itself and after a learned potential has taken the relaxation's first steps. No distortion of lower symmetry was looked for, except any that an order of spins or orbitals brings, so the crystal may be unstable against one.", "Through its 3 Te, each Ga shares corners with 6 Ga (Ga–Te–Ga 91 to 100°).", "The strongest bonds, judged by their lengths, form layers, and the shortest contact between those is Te–Te at 4.00 Å.", "Another structure of this formula, one from the Materials Project in space group P6_3/mmc, lies 4 meV per atom above the crystal, which counts as a tie, and has nearly the same volume.", "No moments survive from a start with parallel spins.", "The band gap is indirect, from the zone-boundary point k = (1, 0, −0.5) to a point near k = (0.95, 0, −0.29). At their nearest, the two edges' k-points lie 0.12 Å⁻¹ apart. The least direct gap lies at a point near k = (1, 0, −0.37). Here k is in the reciprocal axes of the conventional cell."]}, "run_times": {"relaxation_and_ground_state": ["r²SCAN+rVV10 single point, 3 runs (12 atoms): from 9 s (25 k-points) to 27 s (36 k-points, spin-polarised) on 4 vCPUs, summing to 48 s.", "r²SCAN+rVV10 relaxation, 3 runs (12 atoms): from 15 s (120 k-points, 5 steps) to 27 s (36 k-points, 7 steps) on 16 vCPUs (AMD EPYC), summing to 64 s.", "r²SCAN+rVV10 relaxation (12 atoms, 25 k-points, 5 steps): 10 s on 4 vCPUs (AMD EPYC 9R45).", "r²SCAN+rVV10 single point with band energies, 4 runs (12 atoms, 36 k-points): from 10 s (bands at 11 k-points) to 77 s (bands at 63 k-points) on 4 vCPUs (AMD EPYC), summing to 1.8 min.", "r²SCAN+rVV10+SOC single point with band energies (12 atoms, 25 k-points, bands at 14 k-points): 10 s on 16 vCPUs (AMD EPYC).", "Together these used 31 vCPU-minutes."]}}